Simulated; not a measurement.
{"molecule": "ScBr2(NH2)", "what": "The cross section and rate for the ionisation of amidodibromoscandium by electrons, with its polarisability, in the gas", "formula": "H2Br2NSc", "ligands": {"NH2": "amido"}, "about": "Each species is calculated as one molecule in vacuum, in its lowest form found. Molecules are chosen to fill series, and some have never been made.", "series": ["The ions of MBr2(NH2), in the gas", "The ions of Sc(NH2)X2, in the gas", "The ions of ScBr₃₋ₙ(NH2)ₙ, in the gas"], "method": {"structure": "The lowest form found of the neutral, a singlet, from starts that the learned potential OrbMol-v2 proposed. It was relaxed in ωB97X-D3(BJ), in PySCF.", "cross_section": "The binary-encounter-Bethe (BEB) model of Kim and Rudd (Phys. Rev. A 50, 3954), a formula with no fitted constant, on the binding and kinetic energies of Hartree–Fock orbitals from PySCF 2.15.1. Those are in def2-TZVP. The level with the largest share (96%) of the orbital that ωB97X-D3(BJ)'s ion lacks is moved to ωB97M-V's vertical ionisation energy, as is any that lies above that, and the others keep Hartree–Fock's energies, which are often too deep. The rates depend strongly on those levels, so they're rougher than the peak. It's the total over all the ions that a collision gives, but leaves out excitation followed by autoionisation. Orbitals of like energies are listed together. Atoms beyond Ne have that basis uncontracted, and SBKJC core potentials, after Huo and Kim (Chem. Phys. Lett. 319, 576). Ionisation from those cores is left out.", "on_G₀W₀'s_levels": "The same sum, on ωB97X-D3(BJ)'s orbitals in that basis, with their binding energies from PySCF's G₀W₀ (density-fitted, by analytic continuation), and with no level moved. Each estimates a band of the photoelectron spectrum, without spin–orbit coupling, though beyond about 20 eV a real band often breaks up into satellites. Levels that DFT puts deeper than 40 eV only keep DFT's energies, and are marked so. A level's make-up is Löwdin's, in the free atoms' orbitals.", "dipole_and_polarisability": "ωB97M-V without its VV10 term, in PySCF, with all electrons in x2c-TZVPPall and diffuse functions. The polarisability is the electronic part alone, from the dipole in small static fields."}, "checks_against_measurements": ["On 1 measured peak cross section of a transition metal's compound, BEB on Hartree–Fock's levels is off by 0.30 Å² (2.0%), but that is too few to judge. BEB on G₀W₀'s levels is off by 9.7%.", "The rates, and the cross sections away from the peak, aren't checked.", "On 23 measured first photoelectron bands of transition metals' compounds (mostly closed shells), G₀W₀ is off by a mean of 0.25 eV (2.6%) and at most 0.7 eV, which passes the limit of 5% that was set beforehand. Their deeper levels aren't checked.", "On 16 measured polarisabilities (of hydrides, halides, three metallocenes and OsO4), ωB97M-V is off by a mean of 0.31 Å³ (3.6%), which passes the limit of 6% that was set beforehand, as do its trends. It had no case like this one, so this counts as unchecked."], "vertical_ionisation_energy_eV": {"ωB97M-V": 10.24, "PBE0-D3(BJ)": 9.96, "r²SCAN-D4": 9.72, "B2GP-PLYP-D3(BJ)": 10.16, "CCSD(T)": 10.24}, "Hartree–Fock_orbitals_[binding_eV,kinetic_eV,electrons]": [[11.3, 17.6, 4], [11.3, 38.0, 2, "moved to the ionisation energy"], [11.5, 17.4, 4], [12.1, 21.9, 2], [12.7, 21.2, 2], [14.9, 44.4, 2], [17.7, 34.9, 2], [27.4, 14.1, 4], [30.2, 50.6, 2], [45.8, 56.9, 6], [73.5, 32.6, 2], [422.9, 601.9, 2]], "BEB_cross_section_Å²": {"12 eV": 0.516, "15 eV": 2.91, "20 eV": 6.46, "30 eV": 10.6, "50 eV": 13.4, "70 eV": 13.8, "100 eV": 13.1, "200 eV": 10.0, "500 eV": 5.75, "1000 eV": 3.46}, "its_peak": {"eV": 66, "Å²": 13.8}, "BEB_rate_coefficient_for_Maxwellian_electrons_m³_per_s": {"kT = 2 eV": {"value": 4e-16, "with_the_methods'_highest_and_lowest_ionisation_energies": [4e-16, 4.3e-16]}, "kT = 3 eV": {"value": 3.5e-15, "with_the_methods'_highest_and_lowest_ionisation_energies": [3.5e-15, 3.7e-15]}, "kT = 5 eV": {"value": 2.2e-14, "with_the_methods'_highest_and_lowest_ionisation_energies": [2.2e-14, 2.3e-14]}, "kT = 10 eV": {"value": 1.1e-13, "with_the_methods'_highest_and_lowest_ionisation_energies": [1.1e-13, 1.1e-13]}}, "on_G₀W₀'s_levels": {"G₀W₀_levels_[binding_eV,kinetic_eV,electrons,make-up]": [[10.5, 35.6, 2, "66% N 2p, 23% Br 4p"], [10.6, 22.7, 2, "76% Br 4p"], [10.9, 18.2, 6, "90% Br 4p"], [11.4, 23.4, 2, "90% Br 4p"], [11.9, 23.1, 2, "82% Br 4p"], [13.5, 46.4, 2, "69% N 2p"], [16.7, 35.8, 2, "64% N 2p, 31% H 1s"], [23.1, 14.4, 4, "91% Br 4s"], [26.3, 51.3, 2, "61% N 2s, 29% H 1s"], [40.1, 56.3, 6, "98% Sc 3p", "DFT's"], [63.0, 32.2, 2, "98% Sc 3s", "DFT's"], [391.9, 601.4, 2, "100% N 1s", "DFT's"]], "BEB_cross_section_Å²": {"12 eV": 0.91, "15 eV": 3.64, "20 eV": 7.39, "30 eV": 11.8, "50 eV": 14.8, "70 eV": 15.1, "100 eV": 14.3, "200 eV": 10.9, "500 eV": 6.25, "1000 eV": 3.75}, "its_peak": {"eV": 64, "Å²": 15.2}, "BEB_rate_coefficient_for_Maxwellian_electrons_m³_per_s": {"kT = 2 eV": 5.2e-16, "kT = 3 eV": 4.3e-15, "kT = 5 eV": 2.6e-14, "kT = 10 eV": 1.2e-13}, "agreement": "Its first level, at 10.51 eV, is 2% above ωB97M-V's vertical ionisation energy without its spin–orbit shift. Its peak is 10% above that on Hartree–Fock's levels, and its rate at kT = 3 eV is 24% above theirs."}, "in_ωB97M-V": {"dipole_moment_D": 2.74, "mean_polarisability_Å³": 13.1}, "atoms_in_ωB97X-D3(BJ)_Å": "Sc 0.000 0.000 0.000; Br 0.450 -2.332 -0.590; Br 1.451 1.944 -0.320; N -1.717 0.351 0.823; H -2.063 1.262 1.099; H -2.419 -0.345 1.048", "run_times": ["ωB97X-D3(BJ) relaxations of a neutral species, with its vibrations, and its single points in four functionals and with spin–orbit coupling, and its ions at that structure, its Hartree–Fock orbitals and its dipole in small fields, in PySCF (6 atoms): 882 s on 4 vCPUs (AMD EPYC).", "ωB97X-D3(BJ) single points of a neutral and its cation, with the neutral's Hartree–Fock orbitals and G0W0 levels, in PySCF (6 atoms): 96 s on 4 vCPUs (AMD EPYC)."]}